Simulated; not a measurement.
{"material": "amorphous SiO₂/largely crystalline HfO₂ with an oxide layer of 75% Ga and 25% Y", "family": "dipole layers between amorphous silica and largely crystalline hafnia", "design": {"dopant": "Ga", "codopant": "Y", "share": 25}, "added_cations_1e14_per_cm2": {"Ga": 5.44, "Y": 1.81}, "method": "Learned potentials made this structure. NEP89 quenched the two films, and PET-MAD relaxed them, and then, with every mass set to 25 u, melted the middle of the stack at 5000 K, held it at 3200 K for 4.5 ps, cooled it to 1400 K in 9 ps and then to 100 K, and relaxed it. r²SCAN at 500 eV (PAW, Γ point, dipole correction) then relaxed it for up to 12 steps, towards 0.12 eV/Å. Atoms tagged 0 stayed where the potentials put them, and those tagged 2 moved as one body. The undoped stacks' and crystalline oxides' values were calculated beforehand in the DFT code, with the same PAW files. A threshold shift is the vacuum step of a blank, which is the same stack with a layer of HfO₂, less this stack's.", "check_against_measurements": "This method missed its check: for six elements, differences between mean shifts were 0.32 V off, where 0.25 was allowed and predicting no change gives 0.44. That supports a large change's direction, and not its size. The other quantities are unchecked. No measured shift was compared for Ga. Measured with Y alone, in other stacks: −0.14 V for 0.1 nm of its oxide, and −0.22 V for 0.7 nm (Zheng et al., IEEE Transactions on Electron Devices, 2022).", "limits": "There is no silicon channel, gate metal or fixed charge, and the layer was put at the interface by hand. The potentials have no explicit long-range electrostatics. PET-MAD's energies favour large dipoles more than r²SCAN's do, so it probably exaggerates differences between layers. The slab's free faces can set its gap. The melt's height is fixed by an assumed volume for each oxide, which the added thickness mostly repeats.", "note": "This is one small glass. Its step scatters from glass to glass by 0.6 to 1.2 V, depending on the layer, so only the mean of many is a prediction. A state's shares are as the DFT code divides it among the atoms, and another division would give other shares.", "zero_of_the_shifts": "The blank only adds HfO₂ to HfO₂, which should shift nothing, yet its vacuum step lies 0.26 ± 0.05 V from that of the stack with no layer, for an unknown cause. So the zero of these shifts is unsure by about that much, and those from the blank were mostly more negative than the measured ones. This layer's mean shift is negative from the blank and positive from the stack with no layer, so the calculation doesn't show which way it moves a threshold.", "threshold_shift_of_all_cells_V": {"mean": -0.03, "standard_error": 0.063, "cells": 128, "mean_from_the_stack_with_no_layer": 0.234}, "r2SCAN": {"vacuum_step_hafnia_less_silica_eV": -1.472, "slab_gap_eV": 4.288, "highest_filled_state_shares": {"O": 0.95, "Si": 0.02, "Hf": 0.0, "Ga": 0.01, "Y": 0.02}, "lowest_empty_state_shares": {"O": 0.54, "Si": 0.02, "Hf": 0.24, "Ga": 0.19, "Y": 0.01}, "threshold_shift_V": -0.146, "largest_force_left_eV_per_angstrom": 0.121, "dopants": {"Ga": {"effective_coordination_number": 3.99, "oxygen_bond_angstrom": 1.862, "share_of_its_oxygens_on_Si": 0.39, "share_of_its_oxygens_on_Hf": 0.52}, "Y": {"effective_coordination_number": 4.51, "oxygen_bond_angstrom": 2.225, "share_of_its_oxygens_on_Si": 0.67, "share_of_its_oxygens_on_Hf": 0.22}}, "Si_O_Si_bridges": 42, "oxygens_on_one_Si": 13, "O_O_bonds": 0}, "structure_from_the_learned_potentials": {"cell_angstrom": [10.5, 10.5, 29.0], "elements": "O O O O Si O Si O O O O O Si O O Si Si Si O Si Si O O O Si O Si O O Si O O O Si O O O O O Si Si O O Si O O O O O Si Si O O O O O O Si Si O Si O O O Si Si O O Si O O Si O O Hf Hf O O O O O O O O O Hf Hf O Hf O Hf Hf Hf Hf O O Hf O Hf O O O O O O O O Hf Hf O Hf Hf Hf O O O Hf O O O O O O Hf O Hf O O O O O O Hf Hf O O O Hf O O O O Hf Hf O O O O Ga O Ga O O Y Y Ga O Ga O Ga Ga O O O", "tags": "10110000110111101011100100001110110111110001000101110100000011100101001011211212112221121211122221221211121222221122222121121111121221211112221211111111111111111111", "positions_angstrom": [[3.801, 7.52, 10.688], [8.443, 6.073, 7.931], [8.067, 7.196, 18.01], [5.392, 9.933, 12.039], [9.724, 2.888, 8.412], [2.887, 0.908, 8.116], [4.263, 3.494, 7.084], [10.034, 6.24, 5.921], [0.921, 9.054, 10.194], [7.679, 7.072, 15.067], [4.219, 4.968, 6.418], [10.116, 6.63, 10.171], [3.51, 1.795, 9.41], [5.386, 5.483, 9.99], [1.387, 6.468, 12.15], [7.697, 0.242, 5.942], [1.471, 1.993, 11.922], [8.454, 5.959, 6.298], [7.459, 1.076, 11.398], [2.25, 5.005, 12.065], [3.655, 4.769, 14.875], [3.634, 6.554, 8.279], [2.22, 6.694, 6.115], [3.12, 9.047, 12.286], [1.938, 1.7, 7.03], [7.77, 4.581, 5.707], [6.352, 8.117, 6.201], [4.83, 7.526, 6.057], [7.889, 5.625, 10.411], [6.073, 0.355, 10.868], [7.142, 3.07, 17.399], [3.028, 2.708, 6.328], [8.911, 8.878, 9.158], [9.112, 5.678, 9.341], [8.655, 2.882, 7.225], [9.093, 1.986, 9.596], [4.775, 8.011, 13.688], [1.365, 3.661, 12.177], [5.278, 4.854, 15.242], [8.894, 1.902, 11.202], [7.491, 9.409, 8.585], [9.236, 10.458, 5.498], [0.541, 7.594, 8.016], [9.037, 6.807, 14.304], [6.641, 9.567, 5.469], [3.904, 3.24, 8.677], [10.012, 4.357, 9.047], [6.524, 9.782, 9.78], [6.643, 8.289, 7.784], [3.926, 6.114, 9.803], [7.847, 4.205, 13.046], [10.349, 6.372, 15.146], [7.672, 0.173, 7.576], [6.119, 7.41, 11.59], [0.144, 10.117, 7.783], [0.609, 8.67, 5.614], [5.844, 3.1, 6.913], [0.024, 8.908, 8.864], [0.727, 7.261, 6.415], [7.322, 1.73, 5.39], [6.466, 5.899, 11.125], [2.318, 1.922, 10.499], [2.885, 5.126, 10.566], [1.306, 0.767, 5.858], [0.179, 10.134, 6.153], [4.782, 8.338, 12.09], [0.671, 2.4, 7.831], [6.504, 4.904, 12.418], [3.73, 6.478, 6.682], [7.495, 7.1, 5.655], [4.888, 1.265, 10.163], [7.357, 3.101, 6.296], [7.455, 9.025, 19.589], [2.293, 9.043, 19.757], [7.392, 7.199, 23.182], [0.94, 3.796, 19.432], [0.134, 6.734, 17.877], [8.54, 1.95, 23.61], [7.435, 5.223, 19.357], [8.866, 3.701, 21.797], [9.778, 3.848, 18.11], [10.386, 1.479, 11.754], [3.289, 5.446, 23.608], [0.892, 3.697, 21.604], [0.853, 8.949, 23.563], [1.168, 0.316, 19.466], [8.847, 2.05, 18.225], [8.541, 8.948, 23.61], [6.079, 3.575, 19.314], [6.14, 3.702, 21.598], [1.225, 7.305, 16.165], [3.815, 9.044, 18.242], [1.202, 7.256, 19.546], [7.392, 3.699, 23.184], [3.295, 8.953, 23.607], [6.099, 8.951, 23.552], [4.731, 8.952, 22.077], [2.127, 2.077, 19.137], [9.983, 8.95, 22.088], [3.294, 1.95, 23.606], [8.95, 5.473, 13.197], [3.611, 3.699, 21.789], [7.542, 1.932, 19.666], [2.292, 5.502, 19.73], [10.213, 8.879, 19.78], [3.616, 7.2, 21.797], [2.362, 10.428, 17.718], [4.731, 1.951, 22.077], [7.395, 0.198, 23.184], [0.85, 1.951, 23.565], [9.983, 1.95, 22.089], [2.145, 3.698, 23.187], [6.315, 0.26, 19.574], [4.943, 0.321, 18.125], [8.864, 7.203, 21.792], [6.095, 5.45, 23.554], [2.145, 7.199, 23.188], [6.142, 7.198, 21.596], [0.894, 7.202, 21.603], [4.929, 9.256, 16.131], [3.615, 0.202, 21.79], [4.972, 5.438, 19.858], [3.07, 6.029, 15.789], [2.15, 0.199, 23.189], [2.252, 1.171, 13.044], [6.467, 7.105, 19.421], [2.545, 7.391, 17.864], [10.223, 2.026, 19.95], [5.058, 1.961, 20.048], [0.847, 5.454, 23.556], [2.005, 4.141, 17.666], [8.537, 5.452, 23.607], [4.728, 5.449, 22.079], [3.617, 5.481, 18.208], [6.099, 1.952, 23.551], [4.978, 8.891, 19.9], [10.234, 5.541, 20.017], [2.813, 2.394, 17.083], [7.613, 0.146, 17.52], [8.868, 0.199, 21.798], [0.893, 0.198, 21.608], [6.142, 0.199, 21.597], [8.98, 9.018, 18.152], [9.979, 5.453, 22.083], [10.314, 8.896, 16.525], [1.357, 1.547, 16.017], [8.575, 3.306, 11.928], [3.181, 3.336, 15.356], [6.294, 3.267, 15.71], [4.567, 3.708, 17.902], [2.033, 8.109, 11.219], [7.602, 3.486, 14.437], [5.424, 1.614, 15.506], [3.457, 10.182, 14.071], [5.594, 7.195, 15.481], [1.006, 10.316, 16.344], [2.031, 9.024, 15.309], [9.091, 5.616, 18.485], [10.151, 0.42, 18.041], [5.962, 0.244, 16.549], [9.985, 6.639, 11.939], [3.327, 5.055, 13.285], [9.48, 7.876, 13.146], [5.117, 7.093, 17.852]]}, "structure_after_r2SCAN": {"cell_angstrom": [10.5, 10.5, 29.0], "elements": "O O O O Si O Si O O O O O Si O O Si Si Si O Si Si O O O Si O Si O O Si O O O Si O O O O O Si Si O O Si O O O O O Si Si O O O O O O Si Si O Si O O O Si Si O O Si O O Si O O Hf Hf O O O O O O O O O Hf Hf O Hf O Hf Hf Hf Hf O O Hf O Hf O O O O O O O O Hf Hf O Hf Hf Hf O O O Hf O O O O O O Hf O Hf O O O O O O Hf Hf O O O Hf O O O O Hf Hf O O O O Ga O Ga O O Y Y Ga O Ga O Ga Ga O O O", "tags": "10110000110111101011100100001110110111110001000101110100000011100101001011211212112221121211122221221211121222221122222121121111121221211112221211111111111111111111", "positions_angstrom": [[3.801, 7.613, 10.674], [8.443, 6.073, 7.931], [7.419, 8.014, 17.64], [5.457, 10.02, 12.059], [9.724, 2.888, 8.412], [2.887, 0.908, 8.116], [4.263, 3.494, 7.084], [10.034, 6.24, 5.921], [0.876, 9.117, 10.2], [7.581, 7.312, 14.876], [4.219, 4.968, 6.418], [10.127, 6.66, 10.078], [3.481, 1.82, 9.417], [5.343, 5.531, 10.024], [1.302, 6.704, 12.089], [7.697, 0.242, 5.942], [1.433, 2.224, 11.908], [8.454, 5.959, 6.298], [7.442, 1.201, 11.409], [2.152, 5.24, 12.021], [3.492, 5.39, 14.818], [3.634, 6.554, 8.279], [2.22, 6.694, 6.115], [3.156, 9.3, 12.138], [1.938, 1.7, 7.03], [7.77, 4.581, 5.707], [6.352, 8.117, 6.201], [4.83, 7.526, 6.057], [7.873, 5.7, 10.382], [6.093, 0.433, 10.86], [6.652, 3.845, 17.274], [3.028, 2.708, 6.328], [8.906, 8.87, 9.149], [9.11, 5.677, 9.327], [8.655, 2.882, 7.225], [9.076, 2.037, 9.621], [4.659, 8.027, 13.579], [1.294, 3.881, 12.13], [5.112, 5.455, 15.14], [8.875, 2.031, 11.23], [7.491, 9.409, 8.585], [9.236, 10.458, 5.498], [0.541, 7.594, 8.016], [8.925, 7.127, 14.099], [6.641, 9.567, 5.469], [3.904, 3.24, 8.677], [10.012, 4.357, 9.047], [6.549, 9.859, 9.776], [6.643, 8.289, 7.784], [3.904, 6.192, 9.811], [7.879, 4.435, 13.031], [10.266, 6.938, 14.986], [7.672, 0.173, 7.576], [6.133, 7.541, 11.502], [0.144, 10.117, 7.783], [0.609, 8.67, 5.614], [5.844, 3.1, 6.913], [0.024, 8.908, 8.864], [0.727, 7.261, 6.415], [7.322, 1.73, 5.39], [6.457, 6.012, 11.097], [2.287, 2.036, 10.494], [2.79, 5.268, 10.524], [1.306, 0.767, 5.858], [0.179, 10.134, 6.153], [4.785, 8.44, 12.029], [0.671, 2.4, 7.831], [6.504, 5.051, 12.404], [3.73, 6.478, 6.682], [7.495, 7.1, 5.655], [4.848, 1.285, 10.179], [7.357, 3.101, 6.296], [7.0, 9.821, 19.312], [1.788, 9.876, 19.531], [6.876, 8.047, 22.949], [0.41, 4.658, 19.201], [-0.541, 7.821, 17.668], [8.024, 2.797, 23.377], [6.909, 6.081, 19.123], [8.35, 4.548, 21.564], [9.238, 4.704, 17.889], [10.374, 1.641, 11.786], [2.774, 6.294, 23.375], [0.376, 4.544, 21.371], [0.337, 9.796, 23.33], [0.677, 1.185, 19.263], [8.383, 2.826, 18.02], [8.025, 9.795, 23.377], [5.585, 4.379, 19.097], [5.625, 4.549, 21.364], [0.802, 8.214, 16.003], [3.277, 9.835, 18.115], [0.657, 8.078, 19.344], [6.876, 4.547, 22.951], [2.78, 9.801, 23.374], [5.584, 9.798, 23.318], [4.216, 9.799, 21.844], [1.627, 2.947, 19.007], [9.468, 9.798, 21.855], [2.779, 2.798, 23.373], [8.973, 5.715, 13.098], [3.096, 4.547, 21.556], [7.075, 2.714, 19.469], [1.744, 6.334, 19.495], [9.709, 9.679, 19.62], [3.1, 8.048, 21.564], [1.957, 11.363, 17.508], [4.215, 2.799, 21.844], [6.879, 1.046, 22.95], [0.335, 2.799, 23.332], [9.467, 2.798, 21.856], [1.629, 4.546, 22.954], [5.851, 1.063, 19.314], [4.602, 0.877, 17.72], [8.348, 8.05, 21.559], [5.579, 6.298, 23.321], [1.629, 8.047, 22.955], [5.626, 8.046, 21.362], [0.378, 8.05, 21.37], [5.1, 9.926, 15.451], [3.099, 1.05, 21.557], [4.462, 6.305, 19.635], [2.91, 6.64, 15.739], [1.634, 1.047, 22.956], [2.231, 1.51, 13.084], [5.941, 7.949, 19.197], [2.003, 8.186, 17.671], [9.723, 2.889, 19.719], [4.564, 2.718, 19.762], [0.332, 6.302, 23.322], [1.462, 4.964, 17.444], [8.022, 6.3, 23.374], [4.213, 6.297, 21.846], [3.11, 6.277, 17.969], [5.583, 2.8, 23.318], [4.477, 9.763, 19.722], [9.692, 6.424, 19.752], [2.254, 3.187, 16.942], [7.278, 0.97, 17.294], [8.352, 1.047, 21.564], [0.378, 1.046, 21.375], [5.627, 1.046, 21.364], [8.592, 9.764, 17.92], [9.463, 6.3, 21.85], [9.994, 9.811, 16.174], [0.718, 2.452, 15.914], [8.556, 3.432, 11.968], [2.948, 3.965, 15.288], [6.068, 3.882, 15.488], [4.036, 4.511, 17.773], [2.058, 8.259, 11.206], [7.623, 3.898, 14.5], [5.266, 2.274, 15.131], [3.575, 10.522, 13.858], [5.591, 7.762, 15.469], [0.749, 11.174, 15.963], [1.891, 9.795, 15.216], [8.522, 6.454, 18.209], [9.666, 1.154, 17.943], [5.748, 0.932, 16.206], [9.925, 6.885, 11.802], [3.226, 5.461, 13.201], [9.288, 8.165, 12.886], [4.564, 8.027, 17.672]]}, "run_times": ["melt and quench of 2 cells with the learned potential PET-MAD, 64 runs (164 atoms): 2,656 to 9,174 s each on 4 vCPUs (AMD EPYC, Intel Xeon).", "r²SCAN relaxation, 128 runs (164 atoms): 116 to 869 s each on 16 vCPUs (AMD EPYC, Intel Xeon).", "HSE06 single point, 4 runs (164 atoms): 796 to 1,583 s each on 16 vCPUs (Intel Xeon)."]}